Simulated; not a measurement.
{"formula": "Sc6CoBi2", "space_group": "P-62m", "property": "magnetic ground state among collinear orders", "method": {"name": "r²SCAN", "program": "dft", "known_error": "On metals of V to Ni other than oxides and halides in our tests, it told rightly whether a magnet has a net moment or is an antiferromagnet in 82 of 96, made strong magnets' net moments 14% too large on average, and gave moments to 13 of 22 that have no magnetic order. Its competing phases and elements may have used any of our builds. Put on one zero, their energies agreed within 0.13 meV per atom in nine of ten, but about one magnetic run in fifty ended in another state."}, "notes": ["The moments are spins alone, and a site's is that within a sphere whose radius is about 0.4 of its atom's shortest bond.", "A label such as Sc1 counts that element's sites, in the structure's order.", "The values with spin–orbit coupling rest on a further run, with no atom moved and the spins started along c. All the others leave it out.", "The polarisation is averaged over about 0.1 eV.", "Moments that are too large can reverse the polarisation's sign, as they do in iron.", "r²SCAN puts the magnetic metals Cr, Fe and Co too low in energy beside many of their compounds, so one that has been made can seem unstable, most of all where that element is among its competing phases.", "In our tests r²SCAN made most magnetic metals' net moments too large, a few by over half. A weak moment can be several times too large, and even a large one may not be real."], "caution": "Some of these results are doubtful; see the notes after them.", "structure": {"cell": {"a": 7.773, "c": 3.924}, "sites": [["Sc", "3f", 0.3861, 0, 0], ["Sc", "3g", 0.7692, 0, 0.5], ["Co", "1a", 0, 0, 0], ["Bi", "2d", "1/3", "2/3", 0.5]], "relaxed_in": "r²SCAN", "starting_structure": "a calculated one, made by putting other elements into a structure from the Materials Project or the Crystallography Open Database and relaxing it with the learned potential PET-OMat"}, "values": {"magnetic_order": "ferromagnetic", "kind_of_order_is_decided_in_this_method": true, "net_moment_μB_per_formula_unit": 3.25, "magnetisation_T": 0.18, "site_moments_μB": {"Sc1": 0.27, "Sc2": 0.12, "Co": 1.1}, "spin_polarisation_at_fermi_level_percent": 42, "with_spin_orbit": {"sizes_of_spin_moments_μB": {"Sc": {"from": 0.12, "to": 0.28}, "Co": 1.1}, "net_spin_moment_μB_per_formula_unit": 3.3}, "without_it_on_the_same_k_points": {"sizes_of_spin_moments_μB": {"Sc": {"from": 0.12, "to": 0.27}, "Co": 1.11}, "net_spin_moment_μB_per_formula_unit": 3.28}, "list_of_orders": [{"order": "parallel spins", "energy_meV_per_magnetic_atom": 0}, {"order": "spins opposed in none of the Co–Co pairs at 3.92 Å and 1/3 at 7.77 Å", "energy_meV_per_magnetic_atom": 34}, {"order": "spins opposed in none of the Co–Co pairs at 3.92 Å and 2/3 at 7.77 Å", "energy_meV_per_magnetic_atom": 61}, {"order": "spins opposed in all of the Co–Co pairs at 3.92 Å and none at 7.77 Å", "energy_meV_per_magnetic_atom": 165}]}, "ground_state": {"method": "r²SCAN", "program": "dft", "energy_above_hull_meV_per_atom": 8}, "notes_on_the_results": {"notes": ["By their coarse meshes of k-points, the list's energies can be several meV off.", "This is the lowest state found from six collinear starts. The list's distances and energies, per Co, are from rougher runs with fewer k-points, on the structure relaxed from parallel spins. With the two compared states relaxed and with the full k-points, the best other state of short period (spins opposed in none of the pairs at 3.92 Å and 2/3 at 7.77 Å) lies 57 meV per Co higher. An order that turns over less often, as with two layers up and two down, or unevenly, as with one spin in four, lies closer to parallel spins, at +27 meV per Co with the full k-points, but isn't counted as the best other state. The list leaves out further states, from +169 up."]}}